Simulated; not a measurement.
{"property": "capture of carriers at a defect's level", "host": "SiGe, ordered as zinc blende (the real alloy is random)", "formula": "SiGe", "space_group": "F-43m", "defect": "Au on a site of Si", "symbol": "Au_Si", "level": "(-1/-2)", "series": ["Capture at the levels of Au_Si in SiGe, ordered as zinc blende (the real alloy is random)", "Capture at the (-1/-2) level of Au_Si in SiGe, ordered as zinc blende (the real alloy is random), alone and with a neighbouring defect", "Capture at the (-1/-2) level of defects on a site of Si in SiGe, ordered as zinc blende (the real alloy is random)", "Capture at the (-1/-2) level of Au on a group-IV site, in several hosts"], "method": "Every value is calculated by DFT, and not measured, in our plane-wave PAW DFT code. Each is under its method's name: the screened hybrid HSE06; DD-r²SCAN, which is r²SCAN with a share of 1/ε∞ = 0.081 of unscreened exact exchange; the middle-range hybrid HISS; or plain r²SCAN, whose gap is too narrow. The cell has 216 sites, on r²SCAN's lattice, with a shifted 2×2×2 k-mesh and smooth cutoffs centred on 360 eV (HSE06 and HISS) and 420 eV (DD-r²SCAN and r²SCAN). The defect's runs and the band edges take large frozen cores for Ge. Each charge's start came from a search of many sites, shapes and spins in r²SCAN and HSE06. HSE06 relaxed those starts. To find two states that a downhill path joins, one charge's structure is then given the other charge and relaxed. Each method relaxed both states at those spins, and followed each along the line through the minima, with closed shells kept unpolarised. Lower electronic states were searched for at both minima's structures, and not at the other points. The points take a looser SCF tolerance than the default, which moved a test's energy by under 0.2 meV. Where the carrier leaves its orbital on the defect, the difference of the two curves is extended as a straight line. Levels have Kumagai and Oba's correction (Phys. Rev. B 89, 195205), and count from that method's own band edges. Cross-sections follow Alkauskas, Yan and Van de Walle (Phys. Rev. B 90, 075202), on each method's anharmonic curves. All take HSE06's electron–phonon coupling with the bands within 26 meV of the edge, uncorrected for the cell's charge, and a point charge's Sommerfeld factor at HSE06's harmonic mean mass. That analysis is by our own code. There is no spin–orbit coupling, dispersion term, vibrational entropy or narrowing of the gap by vibrations.", "lab_check": {"result": "This kind missed most of the marks that were set before it was compared with measurements. Only its levels passed. The figures are HSE06's, mostly for Si, Ge and GaN, and no gate oxide or silicon nitride was checked.", "levels": "Passed in HSE06 and DD-r²SCAN, and missed in the other two. 55 of 57 were found, and missed by 0.13 eV on average (10% of the gap), and by up to 0.67. DD-r²SCAN's missed by 0.13, HISS's by 0.18 and r²SCAN's by 0.28. Differences within a host missed by 0.14 eV, which is 90% of their mean size, though those over 0.2 eV had the right sign in 93% of pairs. The only three in oxides (Ga₂O₃ and ZnO) were all about 0.4 eV too shallow (34 to 71% of their depth). HSE06's gaps of GaN and AlN are 8% too narrow, and the other hybrids' 5 to 16% too wide. Oxides' gaps may be further off.", "relaxation_energies": "Missed. 20 were too large by 0.17 eV on average (53% of the measured mean), as an offset and not a factor, and the other hybrids' were larger still. In GaN about 0.07 eV of that comes from how the measured ones are defined. Changes within a host were good to 28%, and those over 0.1 eV had the right sign in 96% of pairs. Ten phonon energies were 37% too low, largely as they leave out the ions beyond the cell.", "light": "Missed. All 16 energies were too low, by 0.45 eV on average (17%; DD-r²SCAN's missed by 12% and HISS's by 11%) and by up to 1.3 in ZnO, though changes over 0.2 eV within a host all had the right sign. Ten widths in GaN were within 11% on average, but their order was unreliable.", "cross_sections": "Missed badly. 30 of 44 got a value. The 16 that release under three times their relaxation energy were off by a median factor of 10, and by up to 10⁵. The other 14 were off by a median factor of about 6,000, and by up to 10¹⁰ or more, nearly all too low, as were all 7 at attractive centres.", "barriers": "Missed. The cross-sections' own had a value for only 11, which missed by 0.02 eV on average, or as much as their size. Of the 16 classical barriers on the curves, 8 were under 0.1 eV, and the rest were 0.12 to 2.3 eV. So a high barrier or a small cross-section here doesn't show that the real capture is slow."}, "known_error": "A random sample, of 69 levels of 25 defects, was repeated in HSE06 in a cell about twice as large, at one k-point. In gaps over 2 eV the levels moved by 0.3% of the gap on average, the relaxation energies by 1.5% of their mean and the barriers by 5% of theirs. In narrower gaps those were 1.3%, 7% and 27%, the last mostly in a few cases. Cross-sections typically moved under twofold, but at worst by over 10⁵ (in Ge). By the later, fuller set of those repeats, about one in nine distances between the minima, and one in seven Huang–Rhys factors, moved by 10% or more. Searching 26 crossings in all coordinates changed their barriers by about 20% of their mean, and lowered 5 by over 0.1 eV. In a small cell, VASP's HSE06 repeated 172 sums of the two relaxation energies to 0.3% of their mean in the wider gaps, and to 0.5% in the narrower. In one more it ended in another electronic state, and was 55% higher. A barrier that rests on an extended curve is rough. Searching 47 defects again, with three times the random moves, found a state that was over 0.1 eV lower at 5 of their 154 stable charges (3%), all in oxides.", "definitions": "Q is the mass-weighted distance along the straight line from the higher charge's minimum (x = 0) to the lower's (x = 1). A charge's relaxation energy is its energy at the other's structure above its own minimum. Its phonon energy is from the cell's curvature along Q about that minimum, and its Huang–Rhys factor counts the phonons in its relaxation. A barrier on the curves is the least classical energy at which the two states meet, with the carrier at its band's edge. Tunnelling or a crossing off the line can make a real activation energy far lower, and a repulsive centre's field adds to it. Marcus's is (released − λ)²/4λ, for the mean relaxation energy λ, where the two are within twofold. A capture is inverted if it releases more than the final charge's relaxation energy. Light's energies are vertical ones, between the level and that band's edge. They're given where they lie in the gap and both charges keep the carrier on the defect, and don't show that it glows. A width is at half height, for a Gaussian. It takes one vibration along the line for all those in the cell, and so is narrower than they would give wherever soft and stiff ones both take part. A cross-section is for direct capture by many phonons alone, into one final structure, and is the coefficient over √(3kT/m), with the density-of-states mass. It leaves out capture through excited or hydrogen-like states, other vibrations, Auger capture and light, so a real one can be far larger. The carrier is taken to be in its band, though many oxides trap holes by themselves. A host's atom between the sites, with an empty site beside it, has sometimes just swung aside by about 1 Å, with its bonds whole. A small v is a vacancy.", "notes_with_values_in_HSE06_unless_they_name_another_method": ["Some of these results are doubtful; see the notes after them."], "band_gap_eV": {"HSE06": 1.09, "DD-r²SCAN": 1.1, "HISS": 1.35, "r²SCAN": 0.77}, "level_above_valence_band_eV": {"HSE06": 0.97, "DD-r²SCAN": 0.94, "HISS": 1.12, "r²SCAN": 0.79}, "distance_between_the_minima_u½Å": {"HSE06": 2.02, "DD-r²SCAN": 1.93, "HISS": 2.01, "r²SCAN": 1.86}, "longest_move_of_an_atom_Å": {"HSE06": 0.08, "DD-r²SCAN": 0.08, "HISS": 0.08, "r²SCAN": 0.08}, "states": [{"charge": -1, "net_spin_μB": 0, "structure_in_HSE06": "One Au lies on a 4-fold site of Si, with 4 Ge at 2.46 Å.", "relaxation_energy_eV": {"HSE06": 0.1, "DD-r²SCAN": 0.09, "HISS": 0.12, "r²SCAN": 0.08}, "phonon_energy_meV": {"HSE06": 15, "DD-r²SCAN": 15, "HISS": 16, "r²SCAN": 14}, "Huang_Rhys_factor": {"HSE06": 7.0, "DD-r²SCAN": 6.4, "HISS": 7.4, "r²SCAN": 5.5}}, {"charge": -2, "net_spin_μB": 1, "structure_in_HSE06": "One Au lies on a 4-fold site of Si, with 4 Ge at 2.44 Å.", "relaxation_energy_eV": {"HSE06": 0.1, "DD-r²SCAN": 0.09, "HISS": 0.11, "r²SCAN": 0.08}, "phonon_energy_meV": {"HSE06": 14, "DD-r²SCAN": 15, "HISS": 15, "r²SCAN": 14}, "Huang_Rhys_factor": {"HSE06": 7.0, "DD-r²SCAN": 6.5, "HISS": 7.3, "r²SCAN": 5.8}}], "electron_capture": {"reaction": "Au_Si(-1) + e⁻ → Au_Si(-2)", "centre": "repulsive", "energy_released_eV": {"HSE06": 0.12, "DD-r²SCAN": 0.16, "HISS": 0.23, "r²SCAN": -0.02}, "barrier_on_the_curves_eV": {"HSE06": 0.0, "DD-r²SCAN": 0.01, "HISS": 0.03, "r²SCAN": 0.03}, "Marcus's_barrier_eV": {"HSE06": 0.0, "DD-r²SCAN": 0.01, "HISS": 0.03, "r²SCAN": 0.03}, "emitted_light_eV": {"DD-r²SCAN": 0.06, "HISS": 0.12}, "absorbed_light_that_frees_the_carrier_eV": {"HSE06": 0.22, "DD-r²SCAN": 0.25, "HISS": 0.35, "r²SCAN": 0.06}, "direct_multiphonon_cross_section_at_300_K_cm²": {"HSE06": 3.4e-17, "DD-r²SCAN": 3.3e-17, "HISS": 1.9e-17}, "its_range_among_the_hybrids_in_decades": 0.3, "in_HSE06": {"coupling_eV_per_u½Å": 0.0037, "coupling_taken_at": "Au_Si(-2)", "Sommerfeld_factor_at_300_K": 0.045, "coefficient_at_300_K_cm³_per_s": 7e-10, "cross_section_cm²": {"150 K": 2e-17, "450 K": 4e-17}, "its_activation_energy_near_300_K_eV": 0.01}}, "hole_capture": {"reaction": "Au_Si(-2) + h⁺ → Au_Si(-1)", "centre": "attractive", "energy_released_eV": {"HSE06": 0.97, "DD-r²SCAN": 0.94, "HISS": 1.12, "r²SCAN": 0.79}, "barrier_on_the_curves_eV": {"HSE06": "not found, as too few points count", "DD-r²SCAN": "not found, as too few points count", "HISS": "not found, as too few points count", "r²SCAN": "not found, as too few points count"}, "Marcus's_barrier_eV": {"HSE06": 1.87, "DD-r²SCAN": 1.9, "HISS": 2.22, "r²SCAN": 1.59}, "emitted_light_eV": {"HSE06": 0.87, "DD-r²SCAN": 0.85, "HISS": 1.0, "r²SCAN": 0.71}, "its_width_at_0_K_eV": {"HSE06": 0.09, "DD-r²SCAN": 0.09, "HISS": 0.1, "r²SCAN": 0.07}, "absorbed_light_that_frees_the_carrier_eV": {"HSE06": 1.07, "DD-r²SCAN": 1.04, "HISS": 1.23}, "no_cross_section": "The curves give none."}, "agreement_between_methods": {"the_level_lies": {"in the gap's upper half": "HSE06, DD-r²SCAN and HISS", "outside the gap": "r²SCAN"}, "the_electron's_capture_is": {"inverted": "HSE06, DD-r²SCAN and HISS", "not inverted": "r²SCAN"}, "the_hole's_capture_is": {"inverted": "HSE06, DD-r²SCAN, HISS and r²SCAN"}, "range_of_λ_among_the_hybrids_as_percent_of_its_mean": 19}, "atoms_in_HSE06": {"orbital_that_takes_the_carrier": "By Löwdin's projections at x = 0.5 and one k-point, which can make like atoms differ, it has 15% on Ge2 (mostly p), 11% on Au1 (mostly d), 11% on Ge4 (mostly p), 10% on Ge1 (mostly p) and 7% on Ge3 (mostly p), and 10% on the half of the atoms that is furthest from the defect.", "bonds_and_near_distances_that_change_most_Å_from_-1_to_-2": ["Si3–Ge4 2.410 → 2.389", "Ge3–Si1 2.410 → 2.389", "Si5–Ge4 2.410 → 2.389", "Ge1–Si4 2.410 → 2.388", "Ge2–Si2 2.410 → 2.389", "Ge3–Si6 2.410 → 2.388"], "columns": "atom | place at x = 0, in Å from the defect's middle | move to x = 1, in Å | moments at x = 0 and 1, in μB", "nearest_atoms": ["Au1 | 0.00 0.00 0.00 | 0.00 0.00 0.00 | 0.00 0.20", "Ge1 | 1.48 -1.27 1.49 | -0.04 -0.06 -0.04 | 0.00 0.08", "Ge2 | 1.48 1.27 -1.49 | -0.04 0.06 0.04 | 0.00 0.08", "Ge3 | -1.49 1.27 1.48 | 0.04 0.06 -0.04 | 0.00 0.08", "Ge4 | -1.49 -1.27 -1.49 | 0.04 -0.06 0.04 | 0.00 0.08", "Si1 | -0.03 2.71 2.76 | -0.01 0.03 0.01 | 0.00 0.02", "Si2 | 2.76 2.71 -0.03 | 0.01 0.03 -0.01 | 0.00 0.02", "Si3 | -0.03 -2.71 -2.76 | -0.01 -0.03 -0.01 | 0.00 0.02", "Si4 | 2.76 -2.71 0.03 | 0.01 -0.03 0.01 | 0.00 0.02", "Si5 | -2.76 -2.71 -0.03 | -0.01 -0.03 -0.01 | 0.00 0.02", "Si6 | -2.76 2.71 0.03 | -0.01 0.03 0.01 | 0.00 0.02"]}, "curves_in_HSE06": {"columns": "x | Q in u½Å | the cell's energy in eV above its own minimum, of Au_Si(-1) | of Au_Si(-2). Brackets mark a point that the curve leaves out, as one charge's electrons are changing their state there or before it, and a dash one that wasn't obtained.", "points": ["-4.83 | -9.79 | 2.596 | –", "-3.56 | -7.21 | 1.401 | (1.975)", "-2.35 | -4.76 | 0.605 | 1.124", "-1.16 | -2.34 | 0.144 | 0.468", "0.00 | 0.00 | 0.000 | 0.100", "0.25 | 0.51 | 0.007 | 0.056", "0.50 | 1.01 | 0.026 | 0.025", "0.75 | 1.52 | 0.059 | 0.006", "1.00 | 2.02 | 0.103 | 0.000", "2.19 | 4.43 | (0.462) | (0.121)", "5.81 | 11.75 | (1.652) | (1.363)", "7.31 | 14.80 | – | (2.598)"]}, "host_crystal": {"primitive_cell_Å": ["2.7734 -2.7734 0.0000", "-2.7734 0.0000 -2.7734", "2.7734 2.7734 0.0000"], "supercell_matrix": [[3, 6, 3], [3, 0, 3], [3, 0, -3]], "nearest_image_Å": 16.6, "means_over_directions_in_HSE06": {"optical_permittivity": 12.37, "static_permittivity": 12.4}, "masses_of_one_band_and_valley_in_HSE06": {"electron": {"density_of_states": 0.33, "harmonic_mean": 0.26}, "hole": {"density_of_states": 0.46, "harmonic_mean": 0.16}}}, "notes_on_the_results": {"notes_with_values_in_HSE06_unless_they_name_another_method": ["In the search for starts Au_Si(-1) had another spin within 0.1 eV, so its spin is undecided.", "The search for starts, in HSE06 or r²SCAN, met a state a little under its own lowest Au_Si(-2), at this charge or another, in which the host had rearranged further or another defect had formed. That state wasn't taken as a start.", "In r²SCAN the level lies outside the gap, so one of the two charges would give up its carrier to a band."]}, "run_times": ["HSE06 relaxation and search for lower electronic states in our DFT code, 3 runs (216 atoms): 36 to 79 s each on one H100.", "HSE06 in our DFT code: both charges' relaxations, the points of both curves, and the searches for lower electronic states (216 atoms): 842 s on one H100.", "HSE06 relaxation of the perfect supercell, and band edges in the primitive cell, in our DFT code (216 atoms): 20 s on one H200.", "HSE06 electron–phonon couplings with the band edges in our DFT code (216 atoms): 308 s on one H100.", "DD-r²SCAN in our DFT code: both charges' relaxations, the points of both curves, and the searches for lower electronic states (216 atoms): 816 s on one H100.", "DD-r²SCAN relaxation of the perfect supercell, and band edges in the primitive cell, in our DFT code (216 atoms): 20 s on one H100.", "HISS in our DFT code: both charges' relaxations, the points of both curves, and the searches for lower electronic states (216 atoms): 663 s on one H100.", "HISS relaxation of the perfect supercell, and band edges in the primitive cell, in our DFT code (216 atoms): 24 s on one H200.", "r²SCAN in our DFT code: both charges' relaxations, the points of both curves, and the searches for lower electronic states (216 atoms): 2,684 s on 32 vCPUs (AMD EPYC).", "r²SCAN relaxation of the perfect supercell, and band edges in the primitive cell, in our DFT code (216 atoms): 84 s on 32 vCPUs (Intel Xeon)."]}